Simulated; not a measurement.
{"formula": "CrO2", "space_group": "P4_2/mnm", "property": "sound speeds, the Debye temperature, and rough estimates of the thermal conductivity", "method": {"name": "Christoffel's equation for sound, starting from the crystal as relaxed in RPBE", "program": "dft", "run_in": "RPBE", "by_quantity": ["Debye temperature, longitudinal speed of sound, transverse speed of sound: RPBE, from the elastic constants"], "in_general": "The elastic constants, from strained cells in the ground state's own method, give the speeds and the Debye temperature. Cahill's model gives the conductivity of a glass, and Slack's formula a rough one for the crystal, with no scattering calculated and the anharmonicity guessed from Poisson's ratio. In our test on 51 measured crystals, with r²SCAN's elastic constants, Slack's was typically off by a factor of 2.6, either way. The ground state's own program gives the stresses. Our own scripts fit the elastic constants to them, and apply the published formulas.", "caveats": ["The ground state's runs didn't search the filling of the open d or f shell, so a state of lower energy, perhaps with a gap, may have been missed."]}, "values": {"longitudinal_sound_speed_of_a_polycrystal_in_km/s": 8.77, "shear_sound_speed_of_a_polycrystal_in_km/s": 4.91, "Debye_mean_of_the_sound_speeds_in_km/s": 5.37, "highest_sound_speed_in_any_direction_in_km/s": 9.67, "lowest_sound_speed_in_any_direction_in_km/s": 3.29, "acoustic_impedance_of_a_polycrystal_in_MRayl": 41.3, "Debye_temperature_from_the_elastic_constants_in_K": 746, "least_lattice_thermal_conductivity_at_300_K_by_Cahill's_model_in_W/(m_K)": 1.57, "lattice_thermal_conductivity_at_300_K_by_Slack's_formula_in_W/(m_K)": null}, "structure": {"cell": {"a": 4.486, "c": 2.943}, "sites": [["Cr", "2a", 0, 0, 0], ["O", "4f", 0.304, 0.304, 0]], "relaxed_in": "RPBE", "starting_structure": "a measured one from the Crystallography Open Database"}, "notes_on_the_results": {"notes": ["Sound, from the elastic constants by the DFT code's RPBE: in a polycrystal 8.77 km/s lengthwise and 4.91 in shear, from a bulk modulus of 211 GPa, a shear modulus of 113 GPa and a density of 4.71 g/cm³. Its acoustic impedance is 41.3 MRayl.", "The three waves' speeds in km/s are 7.64, 6.53 and 5.14 along a; 9.67, 5.14 and 5.14 along c. Over all directions they range from 3.29 to 9.67.", "Debye temperature: 746 K, from a mean speed of 5.37 km/s, which is over the single crystal's directions and weights the slowest waves most.", "Cahill's model gives 1.57 W/(m K) at 300 K for the conductivity that its lattice would have as a glass, which is roughly the least that it could have.", "In RPBE it is a metal, whose electrons carry and scatter heat, so Slack's estimate is left out."]}, "run_times": {"this_calculation": ["RPBE relaxation in a fixed cell for the elastic constants, 5 runs (6 atoms, 5,175 k-points, spin-polarised): from 6 s (1 step) to 85 s (4 steps) on 16 vCPUs, summing to 5.4 min."]}}